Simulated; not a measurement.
{"formula": "Cs2HgIn2Br6", "space_group": "P-1", "property": "Bader charges", "method": {"name": "r²SCAN+rVV10, with Bader's analysis of the density", "program": "our DFT code", "known_error": "In our tests on over 100 crystals, our DFT code's and VASP's mean charges of an element differed by 0.01 e in the median, and by about 0.3 e at most, in perchlorates, where our DFT code's match a calculation with all the electrons."}, "notes": ["A Bader charge is not an oxidation state: in a salt it's usually smaller, and in an alloy it also counts how the atoms share the space.", "Our own script averages the atoms' charges, and gives any maximum of the density on a bond between two like atoms of a non-metal or metalloid to those atoms.", "The values leave out spin–orbit coupling.", "The remaining notes are on the crystal's structure and ground state.", "The gap of a halide in r²SCAN+rVV10 is typically 25 to 35% too narrow, by our tests."], "caution": "The crystal's structure or ground state is in some doubt; see the notes after the results.", "structure": {"cell": {"a": 6.686, "b": 6.565, "c": 10.079, "alpha": 77.09, "beta": 70.8, "gamma": 83.44}, "sites": [["Cs", "2i", 0.3421, 0.0925, 0.2222], ["Hg", "1a", 0, 0, 0], ["In", "2i", 0.3181, 0.5317, 0.6141], ["Br", "2i", -0.0643, 0.4153, 0.6956], ["Br", "2i", 0.2264, 0.928, 0.6141], ["Br", "2i", 0.6262, 0.582, 0.1344]], "relaxed_in": "r²SCAN+rVV10", "starting_structure": "a calculated one from the Alexandria database"}, "values": {"mean_charges_e": {"Cs": 0.85, "Hg": -0.02, "In": 1.02, "Br": -0.62}, "mean_basin_volumes_Å3": {"Cs": 38.6, "Hg": 44.0, "In": 24.0, "Br": 39.4}}, "ground_state": {"method": "r²SCAN+rVV10", "program": "our DFT code", "energy_above_hull_meV_per_atom": 79, "magnetic_order": "none"}, "notes_on_the_results": {"notes": ["The remaining notes are on the crystal's structure and ground state.", "The crystal's relaxation moved far from the starting structure."]}, "run_times": {"this_property": ["Our DFT code, r²SCAN+rVV10 single point with Bader charges (11 atoms, 120 k-points): 19 s on 16 vCPUs (Intel Xeon)."]}}